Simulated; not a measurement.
{"formula": "CaNi3(P2O7)2", "space_group": "P2_1/c", "property": "lattice thermal conductivity", "of": {"temperature_K": 600}, "method": {"name": "the phonons' Boltzmann equation with three-phonon, four-phonon and isotope scattering but none by spins, and wave-like tunnelling between branches, on forces from r²SCAN+U", "program": "The DFT code, phono3py 4.13 and FourPhonon 1.3, with our own scripts for the force constants", "known_error": "In our test of r²SCAN near 300 K on 7 crystals with such strongly damped phonons, it was typically a factor of 1.4 from the measured value, and mostly too low. None of those was a metal or a magnet, or held hydrogen."}, "notes": ["The crystal is taken as perfectly ordered, and any mixing of its elements on one kind of site, as in a solid solution, would usually lower the conductivity, and greatly if their masses differ widely.", "The conductivity is a mean over directions, for the perfect lattice as it is at 0 K, whether or not that survives to this temperature.", "The force constants were fitted to the forces in 70 randomly displaced supercells, with Born charges found by perturbation theory with PBEsol+U, on the crystal as relaxed in that, with a U of 6.2 eV on Ni.", "The forces are those of the antiferromagnetic state that was calculated, at 0 K. Heat that the spins carry is left out, and so is their scattering of phonons. That scattering would lower the lattice's part, above all where the spins are disordered. In our test at 300 K, MnF₂, MnO and MnTe, and NiO and Fe₂O₃ with a U, came out at 0.7 to 1.4 times their measured conductivities, but Cr₂O₃ at 3.4 times.", "The strongest bonds set the cubic forces' share, which says little of a loosely held atom.", "The carriers' medians are weighted by the heat that each mode carries, and that of the free path needn't be the product of the other two. These medians follow whichever modes still carry the heat, so more scattering can raise them.", "Branches are counted from the lowest at each wavevector.", "The phonons' mesh has 125 wavevectors, and a listed mode's share of the heat is that of all its equivalent wavevectors together. The modes nearest Γ also stand for the longer waves that the mesh misses, so their shares, and those of the lowest frequencies, depend on the mesh.", "Tunnelling between branches is in the conductivity, and is left out of the shares of the heat and of the medians.", "An element's sites are numbered in the order in which the structure lists them.", "The heat capacity and the diffusivity too are the vibrations' alone.", "Wavevectors q are in the reciprocal axes of the conventional cell.", "The remaining notes are on the crystal's structure and ground state.", "In our tests on oxides of divalent Mn or Ni, the gap in r²SCAN with a U was mostly too narrow, by up to 1.8 eV.", "r²SCAN+U can choose the wrong magnetic order, or give one to a crystal that really has none."], "caution": "Some of these results are doubtful; see the notes after them.", "values": {"conductivity_W_per_m_K": 2.0, "conductivity_by_axis_W_per_m_K": {"a": 2.0, "b": 1.9, "c": 2.0}, "principal_conductivities_W_per_m_K": [1.9, 2.0, 2.1], "isotopically_pure_conductivity_W_per_m_K": 2.0, "conductivity_in_100_nm_grains_W_per_m_K": 1.8, "conductivity_by_axis_within_one_100_nm_grain_W_per_m_K": {"a": 1.8, "b": 1.7, "c": 1.8}, "frequency_below_which_heat_is_carried_in_100_nm_grains_cm-1": {"50%": 74, "90%": 222}, "percent_of_heat_by_the_lowest_three_branches_in_100_nm_grains": 70, "lattice_thermal_diffusivity_mm2_per_s": 0.61, "isochoric_heat_capacity_MJ_per_m3_K": 3.25, "heat_carriers": {"median_free_path_nm": 11, "median_speed_km_per_s": 3.5, "median_lifetime_ps": 2.9, "percent_of_heat_capacity_that_carries_half_the_heat": 0.48}, "frequency_below_which_heat_is_carried_cm-1": {"50%": 69, "90%": 203}, "percent_of_heat_by_frequency_cm-1": {"0 to 50": 25, "50 to 100": 50, "100 to 150": 9, "150 to 200": 6, "200 to 250": 3, "250 to 300": 2, "300 to 350": 0, "over 350": 5}, "percent_of_heat_by_branch": {"1": 22, "2": 30, "3": 22, "4": 2, "5": 2, "6": 0, "7 to 132": 21}, "modes_that_carry_the_most_heat": [{"branch": 3, "at": "q = (0, 0, 1/5)", "equivalent_wavevectors": 2, "frequency_cm-1": 58, "speed_km_per_s": 7.4, "lifetime_ps": 6.6, "percent_of_heat": 5.9}, {"branch": 3, "at": "q = (1/5, 1/5, −1/5)", "equivalent_wavevectors": 4, "frequency_cm-1": 88, "speed_km_per_s": 5.7, "lifetime_ps": 3.2, "percent_of_heat": 3.6}, {"branch": 2, "at": "q = (0, 1/5, 0)", "equivalent_wavevectors": 2, "frequency_cm-1": 38, "speed_km_per_s": 4.3, "lifetime_ps": 9.2, "percent_of_heat": 3.5}, {"branch": 2, "at": "q = (1/5, 0, −1/5)", "equivalent_wavevectors": 2, "frequency_cm-1": 42, "speed_km_per_s": 4.1, "lifetime_ps": 9.7, "percent_of_heat": 3.4}, {"branch": 3, "at": "q = (1/5, 0, −1/5)", "equivalent_wavevectors": 2, "frequency_cm-1": 66, "speed_km_per_s": 6.1, "lifetime_ps": 3.3, "percent_of_heat": 2.5}, {"branch": 2, "at": "q = (1/5, 1/5, 0)", "equivalent_wavevectors": 4, "frequency_cm-1": 55, "speed_km_per_s": 4.0, "lifetime_ps": 4.7, "percent_of_heat": 2.5}, {"branch": 3, "at": "q = (0, 1/5, 1/5)", "equivalent_wavevectors": 4, "frequency_cm-1": 81, "speed_km_per_s": 6.0, "lifetime_ps": 2.0, "percent_of_heat": 2.4}, {"branch": 2, "at": "q = (0, 1/5, 1/5)", "equivalent_wavevectors": 4, "frequency_cm-1": 46, "speed_km_per_s": 3.8, "lifetime_ps": 4.9, "percent_of_heat": 2.4}], "heat_capacity_weighted_anharmonic_linewidth_percent_of_frequency": 4.0, "cubic_forces_at_classical_thermal_displacements_percent_of_harmonic": 18, "four_phonon_percent_of_heat_carrying_phonons_scattering": 14, "tunnelling_percent_of_conductivity": 36}, "structure": {"cell": {"a": 7.323, "b": 7.58, "c": 9.396, "beta": 111.93}, "sites": [["Ca", "2a", 0, 0, 0], ["Ni", "2b", 0.5, 0, 0], ["Ni", "4e", 0.3154, 0.1272, 0.4751], ["P", "4e", 0.0968, 0.0663, 0.7029], ["P", "4e", 0.3802, 0.7049, 0.1915], ["O", "4e", 0.1093, 0.5262, 0.8054], ["O", "4e", 0.1212, 0.1934, 0.5873], ["O", "4e", 0.173, 0.623, 0.1749], ["O", "4e", 0.2269, 0.1196, 0.8693], ["O", "4e", 0.3307, 0.6212, 0.6065], ["O", "4e", 0.4713, 0.5765, 0.1125], ["O", "4e", 0.4903, 0.7133, 0.3643]], "relaxed_in": "r²SCAN+U (U = 2.4 eV on Ni)", "starting_structure": "a calculated one from the Materials Project"}, "ground_state": {"method": "r²SCAN+U", "program": "dft", "energy_above_hull_meV_per_atom": 0, "magnetic_order": "antiferromagnetic"}, "notes_on_the_results": {"notes": ["The direction of the lowest principal value lies along b.", "The conductivity would be 13% higher without four-phonon scattering, and unchanged in the relaxation-time approximation.", "Our own correction for the longest sound waves, which phono3py's mesh samples poorly, gives 12% of the conductivity.", "The grains' walls are taken to scatter every phonon. The conductivity in grains includes 0.72 W/(m K) of tunnelling, which was calculated again with the walls' scattering added to the modes' widths. The values by axis within one grain include tunnelling.", "Tunnelling isn't calculated again for the mean values without four-phonon scattering and with one isotope of each element, but is held at 0.72 W/(m K).", "By the fitted force constants, the lowest optical mode at Γ is 104 cm⁻¹, with 45% of its kinetic energy on Ca, 24% on O, 17% on Ni (10% on Ni2) and 15% on P (11% on P2); and the lowest mode of the waves that double the cell, at q = (0, 0, 1/2), is 70 cm⁻¹, with 43% of its kinetic energy on O, 30% on Ni (20% on Ni2) and 21% on P (11% on P1). A mode can be low because its atoms are heavy, so these shares needn't show which atom is held most loosely.", "At 600 K its phonons are strongly damped. Heat then also shifts their frequencies, which is left out, and can change the value by a third or more.", "A separate calculation of its harmonic spectrum, by frozen waves, found no imaginary mode at its own wavevectors."]}, "run_times": {"this_property": ["Drawing of randomly displaced supercells: 8 s on 4 vCPUs (AMD EPYC).", "r²SCAN+U single point, 74 runs (spin-polarised): from 23 s (132 atoms, 2 k-points) to 3.4 min (220 atoms, 6 k-points) on 16 vCPUs, summing to 78 min.", "PBEsol+U single point, 2 runs (44 atoms, spin-polarised): 17 s (24 k-points) and 47 s (90 k-points) on 16 vCPUs (AMD EPYC).", "PBEsol+U relaxation (44 atoms, 24 k-points, spin-polarised, 6 steps): 45 s on 16 vCPUs (AMD EPYC).", "PBEsol+U single point with band energies, 2 runs (44 atoms, 90 k-points, spin-polarised): 1.7 min (bands at 94 k-points) and 1.8 min (bands at 118 k-points) on 16 vCPUs (AMD EPYC).", "PBEsol+U DFPT permittivity and Born charges with their ground state (44 atoms, 24 k-points, further k-points of its own for the field's response, spin-polarised): 2.6 min on 16 vCPUs (AMD EPYC).", "phono3py and FourPhonon, phonon Boltzmann transport with three-phonon scattering and randomly sampled four-phonon processes, after a fit of force constants to given forces (44 atoms, 125 three-phonon q-points): 14 min on 16 vCPUs (AMD EPYC).", "Together these used 27 vCPU-hours."]}}